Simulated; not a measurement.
{"formula": "MgV2O4", "space_group": "P1", "property": "electric field gradients and quadrupole couplings", "method": {"name": "r²SCAN+U (U = 1 eV on V)", "program": "dft", "known_error": "In our tests on 74 crystals, none a known magnet or with a U, 83 quadrupole couplings lay typically 10% from the measured ones, but small ones can be far off, and in four salts with nearly degenerate d orbitals Fe's Mössbauer splittings were mostly 1.6 to 3 times too large."}, "notes": ["The gradients are for atoms at rest. Vzz is the tensor's principal value of largest size. A coupling is the size of eQVzz/h, for the isotope's tabulated quadrupole moment Q (Stone, IAEA, INDC(NDS)-0833, 2021). A site's number counts its element's sites in the structure's order.", "The gradients are those of the magnetic state, whose order, uneven filling of the orbitals or slight distortion can give a site a gradient or an asymmetry that the structure's symmetry forbids. Where it makes a site's atoms differ, the largest is given. An NQR line leaves out the hyperfine field of that order, which would split it.", "The remaining notes are on the crystal's structure and ground state.", "In our tests on oxides, the gap in r²SCAN with a U missed measured ones by 0.5 eV on average, and was about as often too wide as too narrow.", "r²SCAN+U can choose the wrong magnetic order, or give one to a crystal that really has none.", "With a U, an order of the d orbitals can distort a crystal far more than it really does."], "caution": "Some of these results are doubtful; see the notes after them.", "values": {"sites": {"Mg1": {"Vzz_1e21_V_per_m2": -0.33, "asymmetry": 0.93, "isotope": "25Mg", "quadrupole_coupling_size_MHz": 1.58, "highest_NQR_line_MHz": 0.423}, "Mg2": {"Vzz_1e21_V_per_m2": -0.41, "asymmetry": 0.8, "isotope": "25Mg", "quadrupole_coupling_size_MHz": 1.99, "highest_NQR_line_MHz": 0.543}, "Mg3": {"Vzz_1e21_V_per_m2": -0.107, "asymmetry": 0.61, "isotope": "25Mg", "quadrupole_coupling_size_MHz": 0.516, "highest_NQR_line_MHz": 0.146}, "Mg4": {"Vzz_1e21_V_per_m2": -0.171, "asymmetry": 0.35, "isotope": "25Mg", "quadrupole_coupling_size_MHz": 0.82, "highest_NQR_line_MHz": 0.241}, "Mg5": {"Vzz_1e21_V_per_m2": 0.47, "asymmetry": 0.67, "isotope": "25Mg", "quadrupole_coupling_size_MHz": 2.28, "highest_NQR_line_MHz": 0.637}, "Mg6": {"Vzz_1e21_V_per_m2": -0.31, "asymmetry": 0.82, "isotope": "25Mg", "quadrupole_coupling_size_MHz": 1.5, "highest_NQR_line_MHz": 0.409}, "V1": {"Vzz_1e21_V_per_m2": -8.16, "asymmetry": 0.25, "Vzz_axis": "at 76° to its shortest bond (to O)", "isotope": "51V", "quadrupole_coupling_size_MHz": 10.3, "highest_NQR_line_MHz": 2.19}, "V2": {"Vzz_1e21_V_per_m2": -6.75, "asymmetry": 0.18, "Vzz_axis": "at 71° to its shortest bond (to O)", "isotope": "51V", "quadrupole_coupling_size_MHz": 8.49, "highest_NQR_line_MHz": 1.81}, "V3": {"Vzz_1e21_V_per_m2": -7.95, "asymmetry": 0.33, "Vzz_axis": "at 74° to its shortest bond (to O)", "isotope": "51V", "quadrupole_coupling_size_MHz": 9.99, "highest_NQR_line_MHz": 2.12}, "V4": {"Vzz_1e21_V_per_m2": 0.39, "asymmetry": 0.96, "Vzz_axis": "towards a neighbouring O", "isotope": "51V", "quadrupole_coupling_size_MHz": 0.494, "highest_NQR_line_MHz": 0.095}, "V5": {"Vzz_1e21_V_per_m2": -7.45, "asymmetry": 0.11, "Vzz_axis": "at 69° to its shortest bond (to O)", "isotope": "51V", "quadrupole_coupling_size_MHz": 9.36, "highest_NQR_line_MHz": 2.0}, "V6": {"Vzz_1e21_V_per_m2": -7.1, "asymmetry": 0.28, "Vzz_axis": "at 75° to its shortest bond (to O)", "isotope": "51V", "quadrupole_coupling_size_MHz": 8.93, "highest_NQR_line_MHz": 1.9}, "V7": {"Vzz_1e21_V_per_m2": -7.61, "asymmetry": 0.1, "Vzz_axis": "at 75° to its shortest bond (to O)", "isotope": "51V", "quadrupole_coupling_size_MHz": 9.57, "highest_NQR_line_MHz": 2.05}, "V8": {"Vzz_1e21_V_per_m2": -7.41, "asymmetry": 0.06, "Vzz_axis": "at 77° to its shortest bond (to O)", "isotope": "51V", "quadrupole_coupling_size_MHz": 9.32, "highest_NQR_line_MHz": 2.0}, "V9": {"Vzz_1e21_V_per_m2": -6.82, "asymmetry": 0.24, "Vzz_axis": "towards a neighbouring O", "isotope": "51V", "quadrupole_coupling_size_MHz": 8.58, "highest_NQR_line_MHz": 1.83}, "V10": {"Vzz_1e21_V_per_m2": -6.84, "asymmetry": 0.79, "Vzz_axis": "along a", "isotope": "51V", "quadrupole_coupling_size_MHz": 8.59, "highest_NQR_line_MHz": 1.72}, "V11": {"Vzz_1e21_V_per_m2": -7.79, "asymmetry": 0.43, "Vzz_axis": "at 76° to its shortest bond (to O)", "isotope": "51V", "quadrupole_coupling_size_MHz": 9.8, "highest_NQR_line_MHz": 2.06}, "V12": {"Vzz_1e21_V_per_m2": -7.74, "asymmetry": 0.14, "Vzz_axis": "at 65° to its shortest bond (to O)", "isotope": "51V", "quadrupole_coupling_size_MHz": 9.74, "highest_NQR_line_MHz": 2.08}, "O1": {"Vzz_1e21_V_per_m2": 1.29, "asymmetry": 0.64, "isotope": "17O", "quadrupole_coupling_size_MHz": 0.8, "highest_NQR_line_MHz": 0.225}, "O2": {"Vzz_1e21_V_per_m2": 0.62, "asymmetry": 0.93, "isotope": "17O", "quadrupole_coupling_size_MHz": 0.382, "highest_NQR_line_MHz": 0.102}, "O3": {"Vzz_1e21_V_per_m2": -0.84, "asymmetry": 0.26, "isotope": "17O", "quadrupole_coupling_size_MHz": 0.522, "highest_NQR_line_MHz": 0.155}, "O4": {"Vzz_1e21_V_per_m2": 2.48, "asymmetry": 0.72, "isotope": "17O", "quadrupole_coupling_size_MHz": 1.54, "highest_NQR_line_MHz": 0.426}, "O5": {"Vzz_1e21_V_per_m2": 2.53, "asymmetry": 0.91, "isotope": "17O", "quadrupole_coupling_size_MHz": 1.57, "highest_NQR_line_MHz": 0.421}, "O6": {"Vzz_1e21_V_per_m2": 1.72, "asymmetry": 0.44, "isotope": "17O", "quadrupole_coupling_size_MHz": 1.07, "highest_NQR_line_MHz": 0.309}, "O7": {"Vzz_1e21_V_per_m2": 1.07, "asymmetry": 0.71, "isotope": "17O", "quadrupole_coupling_size_MHz": 0.665, "highest_NQR_line_MHz": 0.184}, "O8": {"Vzz_1e21_V_per_m2": -1.85, "asymmetry": 0.76, "isotope": "17O", "quadrupole_coupling_size_MHz": 1.15, "highest_NQR_line_MHz": 0.315}, "O9": {"Vzz_1e21_V_per_m2": 1.17, "asymmetry": 0.88, "isotope": "17O", "quadrupole_coupling_size_MHz": 0.725, "highest_NQR_line_MHz": 0.196}, "O10": {"Vzz_1e21_V_per_m2": 2.4, "asymmetry": 0.51, "isotope": "17O", "quadrupole_coupling_size_MHz": 1.48, "highest_NQR_line_MHz": 0.426}, "O11": {"Vzz_1e21_V_per_m2": -0.93, "asymmetry": 0.68, "isotope": "17O", "quadrupole_coupling_size_MHz": 0.573, "highest_NQR_line_MHz": 0.16}, "O12": {"Vzz_1e21_V_per_m2": 1.54, "asymmetry": 0.21, "isotope": "17O", "quadrupole_coupling_size_MHz": 0.951, "highest_NQR_line_MHz": 0.283}, "O13": {"Vzz_1e21_V_per_m2": -1.14, "asymmetry": 0.68, "isotope": "17O", "quadrupole_coupling_size_MHz": 0.709, "highest_NQR_line_MHz": 0.198}, "O14": {"Vzz_1e21_V_per_m2": -1.24, "asymmetry": 0.62, "isotope": "17O", "quadrupole_coupling_size_MHz": 0.769, "highest_NQR_line_MHz": 0.217}, "O15": {"Vzz_1e21_V_per_m2": 1.06, "asymmetry": 0.82, "isotope": "17O", "quadrupole_coupling_size_MHz": 0.654, "highest_NQR_line_MHz": 0.178}, "O16": {"Vzz_1e21_V_per_m2": -0.98, "asymmetry": 0.33, "isotope": "17O", "quadrupole_coupling_size_MHz": 0.609, "highest_NQR_line_MHz": 0.179}, "O17": {"Vzz_1e21_V_per_m2": -0.78, "asymmetry": 0.71, "isotope": "17O", "quadrupole_coupling_size_MHz": 0.483, "highest_NQR_line_MHz": 0.134}, "O18": {"Vzz_1e21_V_per_m2": 1.21, "asymmetry": 0.91, "isotope": "17O", "quadrupole_coupling_size_MHz": 0.752, "highest_NQR_line_MHz": 0.202}, "O19": {"Vzz_1e21_V_per_m2": 2.17, "asymmetry": 0.5, "isotope": "17O", "quadrupole_coupling_size_MHz": 1.34, "highest_NQR_line_MHz": 0.386}, "O20": {"Vzz_1e21_V_per_m2": 1.04, "asymmetry": 0.91, "isotope": "17O", "quadrupole_coupling_size_MHz": 0.641, "highest_NQR_line_MHz": 0.172}, "O21": {"Vzz_1e21_V_per_m2": -0.99, "asymmetry": 0.84, "isotope": "17O", "quadrupole_coupling_size_MHz": 0.614, "highest_NQR_line_MHz": 0.167}, "O22": {"Vzz_1e21_V_per_m2": -1.31, "asymmetry": 0.28, "isotope": "17O", "quadrupole_coupling_size_MHz": 0.811, "highest_NQR_line_MHz": 0.24}, "O23": {"Vzz_1e21_V_per_m2": -0.72, "asymmetry": 0.28, "isotope": "17O", "quadrupole_coupling_size_MHz": 0.448, "highest_NQR_line_MHz": 0.132}, "O24": {"Vzz_1e21_V_per_m2": 1.39, "asymmetry": 0.71, "isotope": "17O", "quadrupole_coupling_size_MHz": 0.858, "highest_NQR_line_MHz": 0.238}}}, "structure": {"cell": {"a": 5.944, "b": 5.946, "c": 14.63, "alpha": 89.55, "beta": 89.56, "gamma": 60.28}, "sites": [["Mg", "1a", 0, 0, 0], ["Mg", "1a", 0.0012, 0.0063, 0.6271], ["Mg", "1a", 0.0022, 0.9996, 0.25], ["Mg", "1a", 0.3377, 0.3341, 0.3323], ["Mg", "1a", 0.6683, 0.6708, 0.6695], ["Mg", "1a", 0.6695, 0.6677, 0.9153], ["V", "1a", 0.1686, 0.1679, 0.7919], ["V", "1a", 0.1692, 0.6736, 0.7913], ["V", "1a", 0.3336, 0.3329, 0.9579], ["V", "1a", 0.3336, 0.3379, 0.5822], ["V", "1a", 0.3383, 0.8349, 0.4579], ["V", "1a", 0.4968, 0.0023, 0.1238], ["V", "1a", 0.4992, 0.5025, 0.1247], ["V", "1a", 0.6725, 0.6644, 0.2899], ["V", "1a", 0.6733, 0.1699, 0.7909], ["V", "1a", 0.8347, 0.8354, 0.4577], ["V", "1a", 0.8355, 0.3389, 0.4571], ["V", "1a", 0.9993, 0.5006, 0.1246], ["O", "1a", 0.0079, 0.0077, 0.8671], ["O", "1a", 0.0097, 0.996, 0.3847], ["O", "1a", 0.0331, 0.4877, 0.8714], ["O", "1a", 0.1538, 0.1692, 0.5364], ["O", "1a", 0.162, 0.69, 0.5376], ["O", "1a", 0.1744, 0.639, 0.0432], ["O", "1a", 0.1821, 0.1725, 0.0472], ["O", "1a", 0.3098, 0.8512, 0.7149], ["O", "1a", 0.3263, 0.3446, 0.1983], ["O", "1a", 0.3323, 0.3335, 0.7121], ["O", "1a", 0.3588, 0.8193, 0.2023], ["O", "1a", 0.4894, 0.4902, 0.8688], ["O", "1a", 0.4972, 0.0308, 0.8739], ["O", "1a", 0.5146, 0.972, 0.3763], ["O", "1a", 0.525, 0.5074, 0.3769], ["O", "1a", 0.6378, 0.1837, 0.0458], ["O", "1a", 0.6623, 0.6758, 0.5326], ["O", "1a", 0.6735, 0.6579, 0.0507], ["O", "1a", 0.685, 0.1591, 0.5352], ["O", "1a", 0.8108, 0.8316, 0.2052], ["O", "1a", 0.8252, 0.3613, 0.2073], ["O", "1a", 0.8418, 0.3139, 0.7131], ["O", "1a", 0.8479, 0.8474, 0.7165], ["O", "1a", 0.981, 0.5175, 0.3805]], "relaxed_in": "r²SCAN+U (U = 1 eV on V)", "starting_structure": "a calculated one from the Materials Project"}, "ground_state": {"method": "r²SCAN+U", "program": "dft", "energy_above_hull_meV_per_atom": 15, "magnetic_order": "ferrimagnetic", "kind_of_order_is_decided_in_this_method": false}, "notes_on_the_results": {"notes": ["By Löwdin's projections, V1's d orbitals hold 3.30 electrons, and dxy + dx²−y² − (dxz + dyz)/2 − dz² is −0.60, with z along the axis of Vzz; V11's d orbitals hold 3.30 electrons, and dxy + dx²−y² − (dxz + dyz)/2 − dz² is −0.57, with z along the axis of Vzz; V3's d orbitals hold 3.29 electrons, and dxy + dx²−y² − (dxz + dyz)/2 − dz² is −0.56, with z along the axis of Vzz. These counts move charge from anions to cations, so they compare only between sites with like neighbours, and to about 0.03 electron. A positive imbalance makes Vzz more positive, but uneven p orbitals, which aren't counted, often outweigh it.", "Where the asymmetry is near 1, Vzz's sign and axis say little.", "The remaining notes are on the crystal's structure and ground state.", "The crystal's relaxation began in space group P3m1 with 42 atoms in the primitive cell, and didn't keep that symmetry.", "The crystal lies 15 meV per atom above another structure of this formula, one from the Materials Project in space group I4_1/a.", "The magnetic order is undecided, since the lowest states are too close to rank with confidence.", "The electrons with a U may settle in several states, and this is the lowest that a search found in this cell."]}, "run_times": {"this_property": ["r²SCAN+U single point with electric field gradients (42 atoms, 128 k-points, spin-polarised): 6.8 min on 16 vCPUs (AMD EPYC).", "r²SCAN+U single point (42 atoms, 128 k-points, spin-polarised): 8.4 min on 16 vCPUs (AMD EPYC).", "Together these used 4.1 vCPU-hours."]}}